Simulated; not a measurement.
{"material": "amorphous Zr₀.₉Sc₀.₁O₁.₉₅ on 4H-SiC", "family": "amorphous insulators on GaN and silicon carbide", "design": {"channel": "4H-SiC", "host": "Zr", "guest": "Sc", "share": 0.1, "nitrogen": 0}, "what": "one cell of amorphous Zr₀.₉Sc₀.₁O₁.₉₅", "formula": "Sc4Zr31O68", "method": "Quenched from the melt with the learned potential PET-MAD, which also gave the vibrations, and relaxed with its cell in r²SCAN (our DFT code). The gap with vibrations is from one snapshot, so its difference from the gap at rest is noisy. A gap is at Γ. It passes over one filled level for every 20 anions, and up to as many empty ones that are spread over fewer than ten atoms. The optical permittivity is from r²SCAN in VASP.", "check_against_measurements": {"summary": "Barriers for holes were compared with 18 photoemission values from three groups, mostly of simple oxides on GaN. A change of insulator within one group's values was 0.63 eV off, against 1.03 eV for predicting no change, but among the metal oxides alone it was hardly better than predicting no change. Barriers for electrons failed the same check (1.6 eV off, no better than no change), and oxynitrides, the interface's own dipole and the other properties are unchecked.", "properties": {"barrier for holes": {"bar": "missed, with an error in a change of 0.63 eV, where 0.5 was allowed and predicting no change gives 1.03", "least_change_taken_as_resolved": "0.65 eV"}}, "failed": {"barrier for electrons": "an error in a change of 1.63 eV, against a bar of 0.50 and 1.60 for predicting no change"}}, "known_limit": "Against 12 measured cases on GaN and SiC, ten of this method's conduction edges were within about 0.8 eV, as often high as low. MgO's was about 3 eV too low, and that of an oxide of Al and Ti 1.5 eV too high. So a change in the barrier for electrons between insulators was no better than predicting none.", "caveats": ["By our own rule, a cell is partly crystallised if its cations' strongest Bragg peak is over half a perfect crystal's. Glassy ones have 0.15 to 0.4 of it, and some lie between.", "The hybrid's gaps of these glasses can miss those of real films by about 2 eV either way. Silica's is 9.9 eV against a measured 8.9 (Afanas'ev and Stesmans, 2000), and MgO's barriers on GaN are 2.3 eV for holes and 0.1 for electrons, against a measured 1.2 and 2.8 (Supardan and colleagues, 2019)."], "quench_ps": 13.8, "partly_crystallised": false, "density_g_cm3": 5.001, "optical_permittivity_zz": 4.287, "gap_ev": {"r2scan": 4.258, "hse06": 5.333, "dielectric_dependent_pbe0": 5.941, "dielectric_dependent_pbe0_with_vibrations": 5.669}, "cations": {"Sc": {"anions_around": 6.25, "median_bond_angstrom": 2.116}, "Zr": {"anions_around": 6.516, "median_bond_angstrom": 2.121}}, "largest_force_left_ev_angstrom": 0.024, "structure_from_learned_potential": {"lattice_angstrom": [[11.082, 0.0, 0.0], [0.0, 11.082, 0.0], [0.0, 0.0, 11.082]], "sites_fractional": [["O", 0.8832, 0.5944, 0.3635], ["Zr", 0.2882, 0.4392, 0.3798], ["Zr", 0.6179, 0.889, 0.845], ["O", 0.8485, 0.7383, 0.6727], ["Zr", 0.9969, 0.8403, 0.7274], ["O", 0.4776, 0.9454, 0.7455], ["O", 0.9193, 0.4911, 0.8553], ["Zr", 0.4382, 0.3554, 0.9274], ["O", 0.5535, 0.0156, 0.9783], ["O", 0.7121, 0.0462, 0.8051], ["Zr", 0.4256, 0.1094, 0.7231], ["O", 0.754, 0.5146, 0.6845], ["O", 0.8897, 0.6719, 0.1084], ["O", 0.17, 0.8578, 0.7957], ["Zr", 0.6206, 0.3572, 0.6783], ["Zr", 0.1575, 0.9998, 0.9225], ["O", 0.922, 0.281, 0.5099], ["O", 0.3704, 0.8069, 0.4991], ["Zr", 0.0647, 0.5909, 0.415], ["O", 0.987, 0.7152, 0.8747], ["O", 0.966, 0.0284, 0.1089], ["Zr", 0.3027, 0.6138, 0.1468], ["O", 0.4483, 0.3264, 0.3168], ["O", 0.8107, 0.0554, 0.3932], ["O", 0.602, 0.1524, 0.37], ["O", 0.3184, 0.615, 0.7938], ["O", 0.8499, 0.182, 0.9414], ["O", 0.2735, 0.4299, 0.1936], ["O", 0.9646, 0.5428, 0.5726], ["O", 0.423, 0.5664, 0.3252], ["Zr", 0.4326, 0.9032, 0.0886], ["Zr", 0.4871, 0.6402, 0.8945], ["Zr", 0.6799, 0.9948, 0.272], ["O", 0.7069, 0.132, 0.1421], ["O", 0.2606, 0.9484, 0.3233], ["O", 0.3417, 0.3048, 0.7372], ["O", 0.78, 0.28, 0.7222], ["Zr", 0.3059, 0.478, 0.6727], ["O", 0.0924, 0.4235, 0.3665], ["Zr", 0.7971, 0.6289, 0.5371], ["O", 0.6742, 0.352, 0.2638], ["O", 0.9756, 0.9758, 0.8636], ["O", 0.9136, 0.2464, 0.278], ["O", 0.5989, 0.3156, 0.0357], ["O", 0.8445, 0.4023, 0.0814], ["Zr", 0.6683, 0.1546, 0.9535], ["Sc", 0.1763, 0.2688, 0.8127], ["O", 0.1336, 0.427, 0.7177], ["O", 0.4466, 0.5175, 0.0302], ["Zr", 0.9771, 0.5209, 0.0287], ["Zr", 0.5774, 0.468, 0.3738], ["O", 0.3327, 0.7364, 0.9986], ["Zr", 0.7809, 0.7168, 0.2628], ["Zr", 0.9387, 0.9323, 0.4543], ["O", 0.1098, 0.1757, 0.9732], ["Zr", 0.0657, 0.2364, 0.3973], ["O", 0.5424, 0.2057, 0.6068], ["O", 0.7837, 0.8781, 0.1658], ["Zr", 0.8774, 0.116, 0.7624], ["Zr", 0.2425, 0.9339, 0.4941], ["O", 0.6208, 0.83, 0.3223], ["O", 0.1269, 0.166, 0.2214], ["O", 0.0806, 0.0586, 0.4466], ["O", 0.0582, 0.3668, 0.0868], ["Zr", 0.7744, 0.2462, 0.3951], ["Zr", 0.2223, 0.2799, 0.1044], ["O", 0.0104, 0.8622, 0.299], ["O", 0.9108, 0.9842, 0.6376], ["Sc", 0.6839, 0.4673, 0.0961], ["O", 0.6185, 0.6258, 0.4693], ["Zr", 0.1229, 0.9689, 0.2065], ["Zr", 0.5395, 0.2189, 0.1962], ["O", 0.2262, 0.5479, 0.5201], ["Sc", 0.1858, 0.704, 0.9], ["Zr", 0.9397, 0.4018, 0.6894], ["Zr", 0.4774, 0.7363, 0.3806], ["O", 0.3969, 0.2279, 0.0756], ["O", 0.0128, 0.2329, 0.7378], ["O", 0.6852, 0.3795, 0.4986], ["O", 0.1496, 0.5898, 0.0387], ["Zr", 0.789, 0.6426, 0.8294], ["O", 0.434, 0.4181, 0.5269], ["O", 0.2613, 0.0962, 0.8075], ["Zr", 0.9151, 0.8546, 0.03], ["O", 0.1011, 0.8514, 0.0468], ["O", 0.2588, 0.3666, 0.9442], ["O", 0.2484, 0.2684, 0.439], ["O", 0.6114, 0.7157, 0.7738], ["Sc", 0.4312, 0.2164, 0.4684], ["O", 0.5442, 0.2295, 0.8314], ["O", 0.5448, 0.7929, 0.9867], ["O", 0.7859, 0.8215, 0.9037], ["O", 0.506, 0.4682, 0.7854], ["O", 0.2742, 0.9929, 0.0672], ["O", 0.0808, 0.8318, 0.5527], ["O", 0.8171, 0.7937, 0.4392], ["Zr", 0.9447, 0.2181, 0.0956], ["O", 0.6553, 0.5881, 0.2339], ["O", 0.4041, 0.7693, 0.2138], ["O", 0.5034, 0.0245, 0.2105], ["O", 0.3461, 0.073, 0.5565], ["O", 0.1896, 0.6361, 0.2926], ["O", 0.6728, 0.5706, 0.9483]]}, "structure_after_r2scan": {"lattice_angstrom": [[11.125, -0.044, 0.158], [-0.044, 10.977, -0.312], [0.158, -0.312, 11.147]], "sites_fractional": [["O", 0.8906, 0.6, 0.3731], ["Zr", 0.2824, 0.4491, 0.3742], ["Zr", 0.6174, 0.884, 0.8421], ["O", 0.8431, 0.7397, 0.684], ["Zr", 0.0029, 0.8313, 0.7215], ["O", 0.4944, 0.9393, 0.7277], ["O", 0.9158, 0.4867, 0.8599], ["Zr", 0.4513, 0.356, 0.9454], ["O", 0.546, 0.0174, 0.975], ["O", 0.7177, 0.0391, 0.8056], ["Zr", 0.4302, 0.0985, 0.7128], ["O", 0.7585, 0.5091, 0.6905], ["O", 0.8897, 0.6677, 0.1056], ["O", 0.1715, 0.8492, 0.7914], ["Zr", 0.6286, 0.3506, 0.6881], ["Zr", 0.1585, 0.9975, 0.9205], ["O", 0.922, 0.2864, 0.5117], ["O", 0.3731, 0.809, 0.482], ["Zr", 0.0677, 0.6097, 0.4317], ["O", 0.9837, 0.7147, 0.8721], ["O", 0.9639, 0.0296, 0.1059], ["Zr", 0.302, 0.6155, 0.1491], ["O", 0.4402, 0.3192, 0.3314], ["O", 0.8154, 0.0575, 0.3902], ["O", 0.6145, 0.1567, 0.3652], ["O", 0.3201, 0.6159, 0.7998], ["O", 0.8496, 0.1831, 0.942], ["O", 0.2719, 0.4277, 0.1886], ["O", 0.9663, 0.5479, 0.5808], ["O", 0.4281, 0.5638, 0.3233], ["Zr", 0.4221, 0.906, 0.0921], ["Zr", 0.4834, 0.6371, 0.8949], ["Zr", 0.6816, 0.9997, 0.2673], ["O", 0.7067, 0.1318, 0.1352], ["O", 0.2589, 0.9278, 0.2977], ["O", 0.3238, 0.2886, 0.6814], ["O", 0.7832, 0.2722, 0.7266], ["Zr", 0.2996, 0.4789, 0.6712], ["O", 0.0891, 0.4328, 0.3671], ["Zr", 0.7947, 0.6292, 0.5439], ["O", 0.6686, 0.3596, 0.27], ["O", 0.9767, 0.9695, 0.8597], ["O", 0.9084, 0.2547, 0.2765], ["O", 0.6036, 0.3187, 0.0452], ["O", 0.8457, 0.4023, 0.0879], ["Zr", 0.6664, 0.1527, 0.954], ["Sc", 0.1804, 0.2598, 0.7958], ["O", 0.1304, 0.4301, 0.7272], ["O", 0.4428, 0.5254, 0.0365], ["Zr", 0.9794, 0.516, 0.0291], ["Zr", 0.57, 0.4679, 0.3908], ["O", 0.3239, 0.7424, 0.0091], ["Zr", 0.7955, 0.7261, 0.2728], ["Zr", 0.9352, 0.938, 0.4517], ["O", 0.1055, 0.1739, 0.9625], ["Zr", 0.0608, 0.2496, 0.3907], ["O", 0.5419, 0.2081, 0.6041], ["O", 0.7841, 0.8754, 0.1644], ["Zr", 0.8841, 0.1117, 0.7678], ["Zr", 0.2427, 0.9255, 0.4716], ["O", 0.637, 0.8406, 0.3368], ["O", 0.1239, 0.1738, 0.2154], ["O", 0.0832, 0.0532, 0.4147], ["O", 0.0608, 0.3651, 0.0828], ["Zr", 0.7716, 0.2519, 0.3965], ["Zr", 0.2219, 0.2722, 0.0926], ["O", 0.9929, 0.8565, 0.2873], ["O", 0.9299, 0.9797, 0.6359], ["Sc", 0.6894, 0.4764, 0.1076], ["O", 0.6182, 0.6297, 0.4798], ["Zr", 0.1126, 0.9763, 0.2102], ["Zr", 0.539, 0.2203, 0.2047], ["O", 0.2211, 0.5538, 0.5291], ["Sc", 0.1814, 0.7064, 0.9084], ["Zr", 0.943, 0.4009, 0.6886], ["Zr", 0.494, 0.7371, 0.3715], ["O", 0.4008, 0.2327, 0.0848], ["O", 0.0162, 0.2287, 0.7283], ["O", 0.6829, 0.3839, 0.5067], ["O", 0.1501, 0.5882, 0.0398], ["Zr", 0.7894, 0.6373, 0.8386], ["O", 0.4275, 0.4346, 0.5268], ["O", 0.2709, 0.0898, 0.8069], ["Zr", 0.9139, 0.852, 0.0276], ["O", 0.1011, 0.852, 0.039], ["O", 0.2744, 0.3476, 0.9296], ["O", 0.233, 0.281, 0.4429], ["O", 0.6115, 0.7036, 0.7774], ["Sc", 0.3996, 0.2394, 0.4977], ["O", 0.5405, 0.2246, 0.8336], ["O", 0.5345, 0.7972, 0.9811], ["O", 0.7777, 0.8197, 0.9134], ["O", 0.4999, 0.4556, 0.7919], ["O", 0.2683, 0.0073, 0.066], ["O", 0.0843, 0.8149, 0.5325], ["O", 0.819, 0.7967, 0.4569], ["Zr", 0.9415, 0.2207, 0.0945], ["O", 0.6629, 0.6018, 0.2474], ["O", 0.4227, 0.7645, 0.2095], ["O", 0.5042, 0.0249, 0.2126], ["O", 0.3408, 0.0653, 0.548], ["O", 0.1986, 0.6352, 0.3046], ["O", 0.6693, 0.5649, 0.9535]]}, "run_times": ["r²SCAN and HSE06 on the channel's crystal in our DFT code (8 atoms): 8 s on 16 vCPUs (Intel Xeon).", "melt, quench and vibrations of the glass with PET-MAD, 6 runs (103 atoms): 1,187 to 2,094 s each on 4 vCPUs (AMD EPYC, Intel Xeon).", "r²SCAN relaxation of the glass in our DFT code, 6 runs (103 atoms): 127 to 1,680 s each on 16 vCPUs (AMD EPYC, Intel Xeon).", "levels of the glass in our DFT code, once with HSE06 and twice with dielectric-dependent PBE0, 6 runs (103 atoms): 206 to 635 s each on 16 vCPUs (AMD EPYC, Intel Xeon).", "melt and quench of the insulator on the channel with PET-MAD, 10 runs (283 atoms): 1,147 to 2,979 s each on 16 vCPUs (AMD EPYC).", "r²SCAN relaxation of the stack in our DFT code, 10 runs (379 atoms): 227 to 601 s each on 16 vCPUs (Intel Xeon)."]}